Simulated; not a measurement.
{"formula": "TiRh3", "space_group": "Pm-3m", "property": "phonon spectrum", "method": {"name": "harmonic phonons by finite displacements in r²SCAN", "program": "The DFT code for the forces and phonopy 4.13 for the interpolation, with our own scripts for the force constants and sums", "known_error": "In our tests on crystals that r²SCAN makes metals without moments, the entropy at 298 K was typically 2% from the measured one and at worst 13% too low (13 crystals), the highest optical frequency at Γ, without any longitudinal shift, typically 4% and at worst 14% (14), and the zone's boundary wasn't tested."}, "notes": ["The force constants are from frozen waves at 5 distinct wavevectors, on a superlattice that is at least 10 Å across.", "The electrons are smeared by 0.15 eV, which weakens any anomaly that comes from the Fermi surface.", "The sums over the modes are given whether or not the crystal survives to each temperature, and leave out anharmonicity, thermal expansion and the electrons' part.", "The k-points can move a metal's low modes far: in our tests a denser mesh raised one by half in one metal, and made a large imaginary one real in another.", "An instability that the Fermi surface causes between the calculated wavevectors could be missed, as could a weak one to a uniform strain.", "The Debye temperature is that of a Debye spectrum with the same mean frequency, and can lie far from the usual one, which rests on the sound waves.", "The dispersion's lines are in the reciprocal axes of the conventional cell, and run from Γ up to the wave that doubles the primitive cell. A point with * is interpolated, which is least sure for the lowest branches, and can make a real mode imaginary."], "caution": "The crystal's structure or ground state is in some doubt; see the notes after the results.", "values": {"has_imaginary_modes": false, "highest_frequency_cm-1": 273, "optical_frequencies_at_gamma_cm-1": [167, 167, 167, 176, 176, 176, 220, 220, 220], "frequencies_at_zone_boundary_cm-1": {"M": [107, 145, 145, 156, 166, 166, 191, 204, 216, 216, 220, 240], "R": [108, 108, 108, 130, 130, 130, 134, 134, 217, 217, 217, 273], "X": [121, 121, 150, 150, 179, 183, 193, 193, 204, 204, 212, 238]}, "dispersion_cm-1": {"(ζ, 0, 0)": {"ζ = 0": [0, 0, 0, 167, 167, 167, 176, 176, 176, 220, 220, 220], "ζ = 1/8*": [42, 42, 65, 166, 166, 169, 177, 177, 182, 219, 219, 223], "ζ = 1/4*": [79, 79, 122, 162, 162, 176, 182, 182, 197, 215, 215, 229], "ζ = 3/8*": [108, 108, 155, 155, 163, 181, 189, 189, 209, 209, 209, 235], "ζ = 1/2": [121, 121, 150, 150, 179, 183, 193, 193, 204, 204, 212, 238]}, "(ζ, ζ, 0)": {"ζ = 0": [0, 0, 0, 167, 167, 167, 176, 176, 176, 220, 220, 220], "ζ = 1/8*": [45, 58, 95, 164, 165, 172, 176, 179, 190, 218, 218, 225], "ζ = 1/4*": [83, 109, 153, 155, 163, 174, 184, 191, 212, 212, 213, 233], "ζ = 3/8*": [106, 144, 147, 155, 165, 165, 197, 201, 213, 214, 217, 237], "ζ = 1/2": [107, 145, 145, 156, 166, 166, 191, 204, 216, 216, 220, 240]}, "(ζ, ζ, ζ)": {"ζ = 0": [0, 0, 0, 167, 167, 167, 176, 176, 176, 220, 220, 220], "ζ = 1/8*": [58, 58, 117, 159, 170, 170, 178, 178, 198, 216, 216, 228], "ζ = 1/4": [96, 96, 139, 164, 164, 178, 178, 181, 210, 210, 226, 244], "ζ = 3/8*": [110, 110, 118, 145, 145, 150, 150, 166, 215, 215, 224, 264], "ζ = 1/2": [108, 108, 108, 130, 130, 130, 134, 134, 217, 217, 217, 273]}}, "density_of_states": {"bin_width_cm-1": 20, "percent_of_modes": [0, 0, 0, 1, 3, 9, 7, 14, 19, 13, 20, 9, 3, 1]}, "mean_frequency_cm-1": 174, "mean_frequency_by_element_cm-1": {"Ti": 193, "Rh": 168}, "debye_temperature_of_the_mean_frequency_K": 334, "widest_gap_cm-1": 0, "zero_point_energy_meV_per_atom": 32.4, "vibrational_free_energy_meV_per_atom": {"50 K": 32, "100 K": 30, "200 K": 13, "298 K": -14, "600 K": -140, "1000 K": -366}, "vibrational_entropy_J_per_K_mol_atoms": {"50 K": 1.7, "100 K": 8.7, "200 K": 21.9, "298 K": 30.9, "600 K": 47.8, "1000 K": 60.4}, "isochoric_heat_capacity_J_per_K_mol_atoms": {"50 K": 5.2, "100 K": 15.2, "200 K": 21.8, "298 K": 23.5, "600 K": 24.6, "1000 K": 24.8}, "isochoric_specific_heat_at_298_K_J_per_g_K": 0.263, "mean_on_site_force_constant_N_per_m": {"Ti": 108, "Rh": 183}, "rms_displacement_along_one_axis_at_298_K_Å": {"Ti": 0.071, "Rh": 0.059}, "rms_displacement_along_one_axis_at_0_K_Å": {"Ti": 0.044, "Rh": 0.033}}, "measured": ["Measured: Debye temperature 526 K (calorimetric)."], "structure": {"cell": {"a": 3.821}, "sites": [["Ti", "1a", 0, 0, 0], ["Rh", "3c", 0, 0.5, 0.5]], "relaxed_in": "r²SCAN", "starting_structure": "a measured one from the Crystallography Open Database"}, "ground_state": {"method": "r²SCAN", "program": "dft", "energy_above_hull_meV_per_atom": 0, "magnetic_order": "none"}, "notes_on_the_results": {"notes": ["The zone's boundary is listed only where a wave doubles the cell. The softest mode there has 100% of its kinetic energy on Rh. Rh moves furthest.", "The spectrum has no gap wider than 6 cm⁻¹.", "The remaining notes are on the crystal's structure and ground state.", "Learned potentials relaxed some other structures of this formula and put them higher, and DFT didn't calculate them, so one may still be lower."]}, "run_times": {"this_property": ["r²SCAN single point (4 atoms, 3,456 k-points): 4 s on 4 vCPUs (AMD EPYC).", "r²SCAN single point, 8 runs: from 39 s (4 atoms, 3,456 k-points) to 3.0 min (16 atoms, 864 k-points) on 16 vCPUs (AMD EPYC), summing to 12 min.", "phonopy, phonon spectrum and thermal properties from given force constants (4 atoms): 2 s on 4 vCPUs (AMD EPYC).", "phonopy, phonon density of states from given force constants (4 atoms): 2 s on 4 vCPUs (AMD EPYC).", "phonopy, phonon dispersion from given force constants (4 atoms): 2 s on 4 vCPUs (AMD EPYC).", "Together these used 3.3 vCPU-hours."]}}